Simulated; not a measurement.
{"formula": "AgFe2S3", "space_group": "Cmce", "property": "electric field gradients and quadrupole couplings", "method": {"name": "r²SCAN", "program": "dft", "known_error": "In our tests on 74 crystals, none a known magnet or with a U, 83 quadrupole couplings lay typically 10% from the measured ones, but small ones can be far off, and in four salts with nearly degenerate d orbitals Fe's Mössbauer splittings were mostly 1.6 to 3 times too large."}, "notes": ["The gradients are for atoms at rest. Vzz is the tensor's principal value of largest size. A coupling is the size of eQVzz/h, for the isotope's tabulated quadrupole moment Q (Stone, IAEA, INDC(NDS)-0833, 2021). A site's number counts its element's sites in the structure's order.", "The gradients are those of the magnetic state, whose order, uneven filling of the orbitals or slight distortion can give a site a gradient or an asymmetry that the structure's symmetry forbids. Where it makes a site's atoms differ, the largest is given. An NQR line leaves out the hyperfine field of that order, which would split it.", "The remaining notes are on the crystal's structure and ground state.", "A real form can lie above another if it is made at high pressure or temperature. DFT can also misrank two forms, as r²SCAN puts rutile above anatase, and hcp Co above bcc.", "r²SCAN's large moments can open a gap in a chalcogenide or pnictide of Fe, Co or Ni that is really a metal, as FeSe is, though a real gap may also be over twice as wide.", "r²SCAN can choose the wrong magnetic order, or give one to a crystal that really has none."], "caution": "Some of these results are doubtful; see the notes after them.", "structure": {"cell": {"a": 11.589, "b": 6.589, "c": 12.943}, "sites": [["Ag", "8f", 0, 0.1451, 0.1956], ["Fe", "16g", 0.1648, 0.1592, 0.4372], ["S", "8f", 0, 0.2082, 0.876], ["S", "16g", 0.1768, 0.172, 0.6144]], "relaxed_in": "r²SCAN", "starting_structure": "a measured one from the Crystallography Open Database"}, "values": {"sites": {"Ag": {"Vzz_1e21_V_per_m2": -6.37, "asymmetry": 0.11}, "Fe": {"Vzz_1e21_V_per_m2": 5.43, "asymmetry": 0.17}, "S1": {"Vzz_1e21_V_per_m2": 1.09, "asymmetry": 0.89, "Vzz_axis": "at 59° to its shortest bond (to Fe)", "isotope": "33S", "quadrupole_coupling_size_MHz": 1.83, "highest_NQR_line_MHz": 1.03}, "S2": {"Vzz_1e21_V_per_m2": -2.43, "asymmetry": 0.53, "Vzz_axis": "at 82° to its shortest bond (to Fe)", "isotope": "33S", "quadrupole_coupling_size_MHz": 4.09, "highest_NQR_line_MHz": 2.14}}}, "ground_state": {"method": "r²SCAN", "program": "dft", "energy_above_hull_meV_per_atom": 6, "magnetic_order": "antiferromagnetic"}, "notes_on_the_results": {"notes": ["By Löwdin's projections, S1's p orbital along the axis of Vzz holds 1.64 electrons, and the two across it 1.65 each on average; S2's p orbital along the axis of Vzz holds 1.67 electrons, and the two across it 1.60 each on average. These counts move charge from anions to cations, so they compare only between sites with like neighbours, and to about 0.03 electron. In our tests an imbalance of under 0.2 electron followed the gradient poorly.", "Where the asymmetry is near 1, Vzz's sign and axis say little.", "The remaining notes are on the crystal's structure and ground state.", "The crystal lies 6 meV per atom above another structure of this formula, a measured one (COD 9013697) in space group P2_1/c."]}, "run_times": {"this_property": ["r²SCAN single point with electric field gradients (24 atoms, 108 k-points, spin-polarised): 74 s on 16 vCPUs (AMD EPYC).", "r²SCAN single point (24 atoms, 108 k-points, spin-polarised): 90 s on 16 vCPUs (AMD EPYC).", "Together these used 44 vCPU-minutes."]}}